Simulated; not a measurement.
{"formula": "Rb4IrSbCl12", "space_group": "P4/mmm", "property": "band gap", "method": {"name": "HSE06, without phonons or spin–orbit coupling", "program": "dft", "known_error": "In our tests HSE06 closed several narrow gaps, of up to 0.3 eV, and an optical one of 0.75 eV. A zero can also be false where the real crystal has a lower symmetry."}, "notes": ["The calculation keeps the crystal's symmetry, so it could miss a gap that needs orbitals or charges to order, or atoms to pair.", "Spin–orbit coupling, which is left out, can open a gap in a partly filled 4d or 5d shell.", "The remaining notes are on the crystal's structure and ground state.", "Without a U, r²SCAN+rVV10 can turn an insulating oxide or halide with moments into a metal.", "r²SCAN+rVV10 can give a metal moments that are too large, or that the real one lacks, and can choose the wrong order."], "caution": "Some of these results are doubtful; see the notes after them.", "values": {"band_gap_eV": 0.0}, "structure": {"cell": {"a": 6.96, "c": 10.012}, "sites": [["Rb", "4i", 0, 0.5, 0.229], ["Ir", "1a", 0, 0, 0], ["Sb", "1d", 0.5, 0.5, 0.5], ["Cl", "2g", 0, 0, 0.2356], ["Cl", "2h", 0.5, 0.5, 0.2572], ["Cl", "4j", 0.2386, 0.2386, 0], ["Cl", "4k", 0.2539, 0.2539, 0.5]], "relaxed_in": "r²SCAN+rVV10", "starting_structure": "a guess, made by putting other elements into another crystal's structure, and relaxing or resizing it with learned potentials"}, "ground_state": {"method": "r²SCAN+rVV10", "program": "dft", "energy_above_hull_meV_per_atom": 0, "band_gap_eV": 0.0, "band_gap_with_spin_orbit_eV": 0.0, "magnetic_order": "ferromagnetic"}, "notes_on_the_results": {"notes": ["HSE06 loses the moments that r²SCAN+rVV10 has, so its result is for a state without any.", "The bands touch, cross or nearly do, so any gap is under 0.05 eV.", "The band edges aren't followed once the gap has closed, so how far the bands overlap or have crossed is unknown.", "It isn't counted as a half-metal in HSE06: the majority spin has a gap of 0.08 eV, but the Fermi level lies at or beyond its upper edge.", "The remaining notes are on the crystal's structure and ground state.", "The ground state's Fermi level lies about 0.5 eV below a gap of about 1.8 eV, with 2 holes between them for every 18 atoms.", "Spin–orbit coupling takes the ground state's density of states at the Fermi level from 0.23 to 0.40 per eV per atom.", "The moments vanish in a run with spin–orbit coupling, so the magnetic order that is given may exist only without it."]}, "run_times": {"this_property": ["HSE06 single point with band energies (18 atoms, 32 k-points, bands at 2 k-points, spin-polarised): 3.2 min on 16 vCPUs (Intel Xeon).", "PBEsol+U single point (18 atoms, 8 k-points, spin-polarised): 12 s on 4 vCPUs (Intel Xeon).", "HSE06 single point (18 atoms, 32 k-points, spin-polarised): 1.8 min on 16 vCPUs (Intel Xeon).", "Together these used 79 vCPU-minutes."]}}